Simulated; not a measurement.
{"property": "segregation of a dopant, solute or vacancy to a planar fault", "host": "Rh", "host_structure": "fcc", "fault": "intrinsic stacking fault on (1 1 1)", "guest": "Cr on a site of Rh", "series": ["Guests on sites of Rh at the intrinsic stacking fault on (1 1 1) in fcc Rh"], "definition": "A segregation energy is that of the cell with the guest at a site, less that with it at the reference, 12.1 Å from the fault's middle. A negative one means that the fault binds the guest.", "method": "r²SCAN, with plane waves and PAW, in a fixed periodic cell of 132 sites, in which the faults lie 24 Å apart and the guest 9.3 Å from its images. The learned potential PET-MAD, which knows no charge, relaxed 15 starts, with the guest or its neighbours pushed off each site. r²SCAN relaxed every atom, from each ideal site, keeping each start's symmetry. The plane waves faded out smoothly about a cutoff of 480 eV, with Gaussian smearing of 0.2 eV, and energies are taken to zero width. It was relaxed on 4×4×1 k-points, and its energy is on 7×7×2. The DFT code's search for lower electronic states ran on each final structure, on the coarser mesh, and included magnetic ones. PBEsol and RPBE repeated the main sites as single points on r²SCAN's structures, at 390 and 390 eV. The structures were scaled by 0.995 for PBEsol and 1.014 for RPBE, which brings the pure host to that functional's own volume. There is no spin–orbit coupling, and no vibration or temperature. Neighbours are listed out to 3.28 Å, or to 1.22 times the nearest one's distance if that is more.", "known_errors": "No segregation energy has been checked directly. The changes that they imply in an intrinsic fault's energy missed their check against four measured alloys of Cu and Ag, with 5 to 10% of solute: all fell, as measured, but the median error was 75% (8 mJ/m²), and the three of Cu fell too far. Wider or longer cells, or denser k-meshes, moved the energies of ten substitutional solutes in nonmagnetic elemental metals by 0.005 eV (5%) on average, and at most by 0.02. Larger cells weren't tried in compounds. A search with three times the starts and no symmetry changed one of 13 cases drawn at random, none of them an interstitial, by over 0.01 eV. That was Ni in TiN, by 0.06, which can leave its site in several directions. A metal's expansion is an estimate, corrected by the finer mesh's stress and a guessed stiffness, and can differ by 0.05 Å from its relaxed structure's.", "doubts": ["Some of these results are doubtful; see the notes after them."], "segregation_energy_on_the_site_nearest_the_fault's_middle_eV": {"r2SCAN": -0.07, "PBEsol": -0.121, "RPBE": -0.076}, "agreement": "The methods agree on the sign. They span 0.051, or 57% of their mean size.", "lowest_site_near_the_fault": {"height_ang": -3.3, "segregation_energy_eV": {"r2SCAN": -0.085, "PBEsol": -0.09, "RPBE": -0.074}}, "sites": [{"height_ang": -1.11, "segregation_energy_eV": {"r2SCAN": -0.07, "PBEsol": -0.121, "RPBE": -0.076}, "r2SCAN": {"without_the_guest": {"stacking": "hexagonal", "neighbours_ang": "9 Rh at 2.687, 3 Rh at 2.702", "bader_charge_e": -0.01}, "neighbours_ang": "9 Rh at 2.666, 3 Rh at 2.675", "move_off_the_site_ang": 0.02, "bader_charge_e": 1.01, "moment_muB": 2.52, "segregation_on_the_coarser_mesh_eV": -0.134}}, {"height_ang": -3.3, "segregation_energy_eV": {"r2SCAN": -0.085, "PBEsol": -0.09, "RPBE": -0.074}, "r2SCAN": {"without_the_guest": {"stacking": "cubic", "neighbours_ang": "6 Rh at 2.684, 6 Rh at 2.688", "bader_charge_e": 0.01}, "neighbours_ang": "3 Rh at 2.649, 6 Rh at 2.665, 3 Rh at 2.683", "move_off_the_site_ang": 0.02, "bader_charge_e": 1.02, "moment_muB": 2.47, "segregation_on_the_coarser_mesh_eV": -0.11}}, {"height_ang": -5.49, "segregation_energy_eV": {"r2SCAN": 0.002}, "r2SCAN": {"without_the_guest": {"stacking": "cubic", "neighbours_ang": "3 Rh at 2.683, 9 Rh at 2.688", "bader_charge_e": 0.0}, "neighbours_ang": "9 Rh at 2.665, 3 Rh at 2.671", "move_off_the_site_ang": 0.0, "bader_charge_e": 1.02, "moment_muB": 2.49, "segregation_on_the_coarser_mesh_eV": 0.001}}, {"height_ang": -9.88, "segregation_energy_eV": {"r2SCAN": 0.001}, "r2SCAN": {"without_the_guest": {"stacking": "cubic", "neighbours_ang": "12 Rh at 2.688", "bader_charge_e": 0.0}, "neighbours_ang": "12 Rh at 2.667", "move_off_the_site_ang": 0.0, "bader_charge_e": 1.02, "moment_muB": 2.49, "segregation_on_the_coarser_mesh_eV": -0.001}}, {"height_ang": 12.07, "role": "the reference", "stands_at_eV": 0.0, "r2SCAN": {"without_the_guest": {"stacking": "cubic", "neighbours_ang": "12 Rh at 2.688", "bader_charge_e": 0.0}, "neighbours_ang": "12 Rh at 2.667", "move_off_the_site_ang": 0.0, "bader_charge_e": 1.02, "moment_muB": 2.49}}], "change_in_the_fault's_energy_for_each_percent_of_those_sites_mJ_per_m2": {"about": "It's an estimate for dilute guests spread at random, with no segregation. One part sums the energies on the 6 atomic planes of Rh nearest the fault, and is uncertain by about 0.8, from the reference alone. The other is from the fault's own stress, as each per cent changes the lattice by −0.018%, taken as alike along all axes.", "r2SCAN": -7.6, "its_parts": {"from_the_sites": -7.9, "from_the_lattice": 0.3}}, "relaxation_volume_at_the_reference_from_the_cell's_pressure_r2SCAN_ang3": -0.8, "clean_fault_r2SCAN": {"energy_mJ_per_m2": 248, "expansion_along_the_normal_ang": 0.0, "volume_for_each_site_ang3": 13.73}, "perfect_crystal_r2SCAN": {"space_group": "Fm-3m (225)", "unstrained_cell_to_which_the_indices_refer": {"a_ang": 3.801, "b_ang": 3.801, "c_ang": 3.801, "alpha": 90.0, "beta": 90.0, "gamma": 90.0}, "bulk_modulus_at_fixed_shape_and_sites_GPa": 281}, "structures_r2SCAN": {"about": "The atoms are those nearest the guest, in Å from it, with z along the fault's normal.", "cell_ang": [[8.063, -4.655, 0.0], [0.0, 9.311, 0.0], [0.0, 0.0, 24.144]], "at_a_height_of_-1.11_ang": ["Cr 0.000 0.000 0.000", "Rh 1.341 0.774 2.167", "Rh 0.000 -1.549 2.167", "Rh -1.341 0.774 2.167", "Rh 1.330 2.312 -0.019", "Rh 2.667 -0.004 -0.019", "Rh -1.337 -2.308 -0.019", "Rh 1.337 -2.308 -0.019", "Rh -2.667 -0.004 -0.019", "Rh -1.330 2.312 -0.019", "Rh 1.332 0.769 -2.189", "Rh 0.000 -1.539 -2.189", "Rh -1.332 0.769 -2.189", "Rh -2.690 -1.553 2.189", "Rh 2.690 -1.553 2.189", "Rh 0.000 3.107 2.189", "Rh -2.687 -1.551 -2.206", "Rh 2.687 -1.551 -2.206", "Rh 0.000 3.103 -2.206", "Rh 0.000 0.000 4.367", "Rh 2.685 3.102 2.187", "Rh 4.029 0.774 2.187", "Rh -1.344 -3.876 2.187", "Rh 1.344 -3.876 2.187", "Rh -4.029 0.774 2.187", "Rh -2.685 3.102 2.187", "Rh 4.031 2.328 -0.019", "Rh 0.000 -4.655 -0.019", "Rh -4.031 2.328 -0.019", "Rh 2.686 3.101 -2.205"], "at_the_reference": ["Cr 0.000 0.000 0.000", "Rh 1.333 2.309 0.000", "Rh 2.666 0.000 0.000", "Rh -1.333 -2.309 0.000", "Rh 1.333 -2.309 0.000", "Rh -2.666 0.000 0.000", "Rh -1.333 2.309 0.000", "Rh 1.334 0.770 -2.179", "Rh -1.334 -0.770 2.179", "Rh 1.334 -0.770 2.179", "Rh 0.000 -1.540 -2.179", "Rh 0.000 1.540 2.179", "Rh -1.334 0.770 -2.179", "Rh 2.687 1.551 2.190", "Rh -2.687 -1.551 -2.190", "Rh 0.000 -3.102 2.190", "Rh 2.687 -1.551 -2.190", "Rh -2.687 1.551 2.190", "Rh 0.000 3.102 -2.190", "Rh 1.342 0.775 4.384", "Rh -1.342 -0.775 -4.384", "Rh 0.000 -1.550 4.384", "Rh 1.342 -0.775 -4.384", "Rh -1.342 0.775 4.384", "Rh 0.000 1.550 -4.384", "Rh -4.030 -0.777 2.191", "Rh 2.688 3.101 -2.191", "Rh -2.688 -3.101 2.191", "Rh 4.030 0.777 -2.191", "Rh -1.342 -3.879 -2.191"]}, "notes_on_the_results": {"doubts": ["In PBEsol the largest moments at the main sites are 1.11, 0.59 and 0.98 μB, unlike r²SCAN's, so its energies are of another magnetic state."]}, "run_times": ["r²SCAN relaxation of the perfect crystal, in the DFT code (1 atoms): 13 s on 8 vCPUs (AMD EPYC).", "r²SCAN relaxation of a fault, with single points of it and of the perfect crystal, in the DFT code (11 atoms): 267 s on 16 vCPUs (AMD EPYC).", "a search of a guest's sites and forms on the learned potential PET-MAD (132 atoms): 88 s on 16 vCPUs (AMD EPYC).", "r²SCAN runs of the wide cell without a guest, in the DFT code, 2 runs (132 atoms): 91 to 260 s each on 16 vCPUs (AMD EPYC).", "r²SCAN relaxation and single point of a guest at one site, in the DFT code, 5 runs (132 atoms): 1,099 to 2,369 s each on 16 vCPUs (AMD EPYC, Intel Xeon).", "PBEsol search for the perfect crystal's volume, in the DFT code (1 atoms): 7 s on 8 vCPUs (AMD EPYC).", "PBEsol single points on r²SCAN's structures, in the DFT code, 3 runs (132 atoms): 621 to 3,438 s each on 16 vCPUs (AMD EPYC, Intel Xeon).", "RPBE search for the perfect crystal's volume, in the DFT code (1 atoms): 8 s on 8 vCPUs (AMD EPYC).", "RPBE single points on r²SCAN's structures, in the DFT code, 3 runs (132 atoms): 656 to 1,025 s each on 16 vCPUs (AMD EPYC, Intel Xeon)."]}